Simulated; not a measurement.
{"formula": "RhPd4Ag", "space_group": "Fddd", "property": "electric field gradients and quadrupole couplings", "method": {"name": "r²SCAN", "program": "our DFT code", "known_error": "In our tests on 74 crystals, none a known magnet or with a U, 83 quadrupole couplings lay typically 10% from the measured ones, but small ones can be far off, and in four salts with nearly degenerate d orbitals Fe's Mössbauer splittings were mostly 1.6 to 3 times too large."}, "notes": ["The gradients are for atoms at rest. Vzz is the tensor's principal value of largest size. A coupling is the size of eQVzz/h, for the isotope's tabulated quadrupole moment Q (Stone, IAEA, INDC(NDS)-0833, 2021). A site's number counts its element's sites in the structure's order.", "The gradients are those of the magnetic state, whose order, uneven filling of the orbitals or slight distortion can give a site a gradient or an asymmetry that the structure's symmetry forbids. Where it makes a site's atoms differ, the largest is given. An NQR line leaves out the hyperfine field of that order, which would split it.", "The remaining notes are on the crystal's structure and ground state.", "r²SCAN can give a metal moments that are too large, or that the real one lacks, and can choose the wrong order."], "caution": "Some of these results are doubtful; see the notes after them.", "structure": {"origin_choice": 2, "cell": {"a": 5.553, "b": 7.872, "c": 16.634}, "sites": [["Rh", "8a", 0.125, 0.125, 0.125], ["Pd", "16g", 0.125, 0.125, 0.29], ["Pd", "16g", 0.125, 0.125, 0.456], ["Ag", "8b", 0.125, 0.125, 0.625]], "relaxed_in": "r²SCAN", "starting_structure": "a calculated one from the Alexandria database"}, "values": {"sites": {"Rh": {"Vzz_1e21_V_per_m2": -2.72, "asymmetry": 0.99}, "Pd1": {"Vzz_1e21_V_per_m2": -1.96, "asymmetry": 0.11, "Vzz_axis": "at 90° to its shortest bond (to Rh)", "isotope": "105Pd", "quadrupole_coupling_size_MHz": 31.3, "highest_NQR_line_MHz": 9.36}, "Pd2": {"Vzz_1e21_V_per_m2": 2.72, "asymmetry": 0.22, "Vzz_axis": "at 31° to its shortest bond (to Rh)", "isotope": "105Pd", "quadrupole_coupling_size_MHz": 43.4, "highest_NQR_line_MHz": 12.9}, "Ag": {"Vzz_1e21_V_per_m2": 0.44, "asymmetry": 0.8}}}, "ground_state": {"method": "r²SCAN", "program": "our DFT code", "energy_above_hull_meV_per_atom": 75, "magnetic_order": "ferromagnetic"}, "notes_on_the_results": {"notes": ["At Pd1, a coarser mesh of k-points changes the gradient by 6%.", "By Löwdin's projections, Pd1's d orbitals hold 9.30 electrons, and dxy + dx²−y² − (dxz + dyz)/2 − dz² is −0.08, with z along the axis of Vzz; Pd2's d orbitals hold 9.32 electrons, and dxy + dx²−y² − (dxz + dyz)/2 − dz² is +0.10, with z along the axis of Vzz. These counts move charge from anions to cations, so they compare only between sites with like neighbours, and to about 0.03 electron. A positive imbalance makes Vzz more positive, but uneven p orbitals, which aren't counted, often outweigh it.", "The gradient at Pd1 and Pd2 is what is left of large parts that cancel. In our repeats of gradients over 0.3 × 10²¹ V/m² that passed our other checks, our DFT code's and VASP's sizes differed by over a quarter at 3 of 36 sites of Pd and 12 of 55 of Pt.", "At Rh and Ag, a coarser mesh of k-points may change the gradient by up to a quarter, or by 0.04 × 10²¹ V/m² where it is small.", "Where the asymmetry is near 1, Vzz's sign and axis say little.", "The remaining notes are on the crystal's structure and ground state.", "The ground state leaves out spin–orbit coupling, which is strong on Rh, and can change or remove the moments, and with them the order and any gap."]}, "run_times": {"this_property": ["Our DFT code, r²SCAN single point with electric field gradients, 2 runs (12 atoms, spin-polarised): 50 s (495 k-points) and 1.9 min (1,080 k-points) on 16 vCPUs (Intel Xeon).", "Our DFT code, r²SCAN single point (12 atoms, 495 k-points, spin-polarised): 54 s on 16 vCPUs (Intel Xeon).", "Together these used 58 vCPU-minutes."]}}